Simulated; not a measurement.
{"formula": "Y3PdZn3", "space_group": "Imm2", "property": "relaxed structure and formation energy", "method": {"name": "r²SCAN", "program": "dft", "known_error": "On alloys and other crystals with few anions or none in our tests, it missed measured formation enthalpies by 0.05 eV per atom and volumes by 1.5% on average. Its competing phases and elements may have used any of our builds. Put on one zero, their energies agreed within 0.13 meV per atom in nine of ten, but about one magnetic run in fifty ended in another state."}, "notes": ["A learned potential took the relaxation's first steps, and DFT finished it. No distortion of lower symmetry was looked for, except any that an order of spins or orbitals brings, so the crystal may be unstable against one.", "The hull is built from a list of measured and predicted phases of these elements, in the same method. Most of those were relaxed by a learned potential and then loosely by DFT, which in a few left the potential's cell as it was.", "In our tests the cohesive energies of 22 transition metals missed by 0.4 eV per atom on average, and a compound carries its elements' errors in proportion.", "The states at the Fermi level are averaged over about 0.1 eV.", "A label such as Y1 counts that element's sites, in the structure's order.", "The formation energy is relative to hcp Y (ferromagnetic in r²SCAN, unlike the real metal; the moments lower that metal by about 40 meV per Y atom), fcc Pd (ferromagnetic in r²SCAN, unlike the real metal; the moments lower that metal by about 10 meV per Pd atom) and hcp Zn.", "Our list of phases has no other structure of this formula, so none was compared."], "caution": "Some of these results are doubtful; see the notes after them.", "structure": {"cell": {"a": 3.739, "b": 4.386, "c": 18.837}, "sites": [["Y", "2a", 0, 0, 0], ["Y", "2a", 0, 0, 0.3763], ["Y", "2b", 0, 0.5, 0.1803], ["Pd", "2b", 0, 0.5, 0.6187], ["Zn", "2a", 0, 0, 0.5436], ["Zn", "2a", 0, 0, 0.8241], ["Zn", "2b", 0, 0.5, 0.7529]], "relaxed_in": "r²SCAN", "before_relaxation": {"source": "a calculated one from the Alexandria database", "space_group": "Imm2", "cell": {"a": 3.684, "b": 4.477, "c": 18.957}, "sites": [["Y", "2a", 0, 0, 0], ["Y", "2a", 0, 0, 0.3782], ["Y", "2b", 0, 0.5, 0.1799], ["Pd", "2b", 0, 0.5, 0.619], ["Zn", "2a", 0, 0, 0.5438], ["Zn", "2a", 0, 0, 0.8262], ["Zn", "2b", 0, 0.5, 0.7537]]}}, "values": {"formation_energy_eV_per_atom": -0.515, "energy_above_hull_meV_per_atom": 52, "cohesive_energy_eV_per_atom": 3.5, "band_gap_eV": 0.0, "states_at_fermi_level_per_eV_per_atom": 0.77, "unenhanced_sommerfeld_coefficient_mJ_per_K2_per_mol_of_atoms": 1.82, "density_g_per_cm3": 6.12, "volume_Å3_per_atom": 22.06, "magnetic_order": "ferromagnetic", "kind_of_order_is_decided_in_this_method": false, "net_moment_μB_per_formula_unit": 0.49, "dimensions_of_bonding": 3, "is_polar": true, "nearest_neighbours_Å": {"Pd–Zn": 2.53, "Zn–Zn": 2.57, "Y–Pd": 2.91, "Y–Zn": 2.98}, "neighbours": {"Y1": "2 Pd at 2.91 Å, 5 Zn (4 at 3.00 and 1 at 3.31 Å) and 6 Y (4 at 3.71 and 2 at 3.74 Å)", "Y2": "7 Zn (2 at 2.98, 4 at 3.04 and 1 at 3.15 Å) and 6 Y (4 at 3.71 and 2 at 3.74 Å)", "Y3": "4 Pd at 3.11 Å, 8 Zn (2 at 3.18, 4 at 3.19 and 2 at 3.29 Å) and 2 Y at 3.74 Å", "Pd": "3 Zn (1 at 2.53 and 2 at 2.61 Å) and 6 Y (2 at 2.91 and 4 at 3.11 Å)", "Zn1": "2 Pd at 2.61 Å (114° apart) and 7 Y (4 at 3.00, 1 at 3.15 and 2 at 3.18 Å)", "Zn2": "2 Zn at 2.57 Å (117° apart) and 7 Y (4 at 3.04, 2 at 3.29 and 1 at 3.31 Å)", "Zn3": "1 Pd at 2.53 Å, 2 Zn at 2.57 Å and 6 Y (2 at 2.98 and 4 at 3.19 Å)"}, "shortest_distances_of_other_pairs_Å": {"Pd–Pd": 3.74}, "lowest_mixture_of_other_formulas": [{"formula": "YZn2", "space_group": "Imma", "share_of_atoms": 0.429, "formation_energy_eV_per_atom": -0.453, "structure_is_by_analogy": true}, {"formula": "YPd", "space_group": "Cmcm", "share_of_atoms": 0.286, "formation_energy_eV_per_atom": -0.921, "structure_is_from": "the Materials Project"}, {"formula": "YZn", "space_group": "Pm-3m", "share_of_atoms": 0.286, "formation_energy_eV_per_atom": -0.385, "structure_is_from": "the Materials Project"}], "energy_above_that_mixture_meV_per_atom": 52}, "notes_on_the_results": {"notes": ["The magnetic order is undecided, since a rougher run with opposed spins, which are slight within the atomic spheres, ended near or below parallel spins and wasn't followed up. DFT often gives a metal weak moments that the real one lacks, so this one's may not be real."]}, "run_times": {"relaxation_and_ground_state": ["The learned potential PET-MAD, first guess at the structure, which DFT may not use (7 atoms): 8 s on 4 vCPUs (AMD EPYC).", "r²SCAN single point, 9 runs: from 13 s (7 atoms, 200 k-points, light settings) to 54 s (14 atoms, 96 k-points, spin-polarised, light settings) on 4 vCPUs (AMD EPYC), summing to 4.6 min.", "r²SCAN single point, 2 runs (spin-polarised): 38 s (7 atoms, 560 k-points) and 76 s (14 atoms, 100 k-points, light settings) on 16 vCPUs (AMD EPYC).", "r²SCAN relaxation, 2 runs (7 atoms, 240 k-points): 9 s (4 steps) and 34 s (spin-polarised, 6 steps) on 16 vCPUs (AMD EPYC).", "r²SCAN single point with band energies (7 atoms, 560 k-points, bands at 294 k-points, spin-polarised): 49 s on 16 vCPUs (AMD EPYC).", "Together these used 74 vCPU-minutes."]}}